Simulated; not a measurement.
{"material": "R-3m Ti₈C₅(0001) on P6₃/mmc WB₂(0001)", "family": "joints between two conductors", "design": {"substrate": "WB2", "film": "Ti8C5", "fit": 1}, "method": "One abrupt interface between two stoichiometric slabs in vacuum, at 0 K, with the film strained to the substrate. Indices are on the axes of each space group's standard setting. Each crystal was relaxed beforehand in r²SCAN+rVV10 in VASP. The learned potential PET-MAD ranked its faces and endings, and with D3 chose the arrangement, and but for magnetic metals and some other magnets set the film's thinning and inner displacements and each slab's far face, which DFT holds as they are. r²SCAN+rVV10 in our DFT code (PAW, 480 eV, dipole correction) relaxed up to 6 Å on each side of the interface, and the same atoms of each slab alone, for up to three pairs of endings. The values are those of the pair with the highest work of separation less the cost of its two cuts, which is the potential's less what the bare slabs gain in DFT.", "check_against_measurements": {"summary": "The works were compared with published values for 30 pairs. The 6 pairs of solid elements, whose values rest on estimated surface energies, were 0.27 J/m² off (root mean square), but the 24 of a metal on a carbide, nitride or boride, mostly measured as liquid drops and then raised by 28% (the median by which the solid metals' calculated surface energies exceed their liquids' measured surface tensions), were 1.3 J/m² too high on average, and their differences hardly beat predicting none (1.15 against 1.26 J/m²). The work functions of 41 faces, nearly all of elements, were 0.31 eV off, and 0.11 eV too low on average. Works between other compounds, and the distance, are unchecked. About a fifth of the library was added after this comparison: most of its magnets, ordered alloys and semimetals, every crystal of over 24 atoms, and those with Pr, Nd or a noble gas.", "properties": {"work of separation": {"bar": "missed, with an error in a change of 1.18 J/m², against a bar of 0.45 and 1.44 for predicting no change", "least_change_taken_as_resolved": "1.45 J/m²"}, "contact potential": {"bar": "missed, with an error in a change of 0.41 eV, against a bar of 0.30 and 0.82 for predicting no change", "least_change_taken_as_resolved": "0.45 eV"}}}, "warnings": ["Nothing tests how far the two crystals would react in time, or whether this interface could be grown. Other faces, endings or oxygen contents can give very different values."], "substrate": {"formula": "WB2", "space_group": "P6_3/mmc", "lattice_lengths_A": [3.006, 3.006, 13.93], "face": "(0001)", "cells_in_the_ending": 1, "outer_planes_before_relaxing": "B₂, W at 1.6 Å", "on_the_relaxed_bare_face": "each element's outermost atom lies at a depth of 0.0 Å for B and 1.6 Å for W", "bare_work_function_eV": 6.42}, "film": {"formula": "Ti8C5", "space_group": "R-3m", "lattice_lengths_A": [6.117, 6.117, 14.826], "face": "(0001)", "cells_in_the_ending": 1, "outer_planes_before_relaxing": "Ti₄, C₄ at 1.2 Å, Ti₄ at 2.3 Å", "on_the_relaxed_bare_face": "each element's outermost atom lies at a depth of 0.0 Å for Ti and 1.1 Å for C", "note": "The lattice lengths are the unstrained crystal's, and the bare levels the strained film's.", "bare_work_function_eV": 4.8}, "fit": "1 cell of Ti₈C₅(0001) on 4 of WB₂(0001), with [1-210] along [11-20], in 31.3 Å² and 87 atoms; the film is strained by −1.7% and −1.7% in the plane and +0.9% along its normal", "values": {"work_of_separation_J_per_m2": 7.39, "shortest_distance_across_A": 2.35, "contact_potential_eV": -1.62}, "standard_errors": {}, "definitions": {"work_of_separation_J_per_m2": "The energy to part the interface into two relaxed slabs, with the film still strained.", "shortest_distance_across_A": "The shortest distance between an atom of the substrate and one of the film.", "contact_potential_eV": "The film's work function less the substrate's, on the bare faces that join."}, "search": ["the learned potential PET-MAD, with D3's dispersion, relaxed 64 placings of 4 pairs of endings, and has a work of separation of 7.84 J/m² for this one", "WB₂ ends, before relaxing and in one cell of its face, in B₂, W at 1.6 Å", "Ti₈C₅ ends, before relaxing and in one cell of its face, in Ti₄, C₄ at 1.2 Å, Ti₄ at 2.3 Å"], "other_endings": ["in the same DFT with WB₂ ending in W, B at 1.6 Å, B at 2.2 Å and Ti₈C₅ ending in C, Ti₄ at 1.3 Å, C₄ at 2.5 Å, which ranks 0.92 J/m² behind: contact potential +0.20 eV and work of separation 6.48 J/m², with a bare work function of 4.90 eV for WB₂, a bare work function of 5.11 eV for Ti₈C₅ and C–W nearest across (its joined cell's furthest atom, of B, moved 0.05 Å)", "in the same DFT with WB₂ ending in W, B at 1.6 Å, B at 2.2 Å, which ranks 1.99 J/m² behind: contact potential −0.10 eV and work of separation 5.43 J/m², with a bare work function of 4.90 eV for WB₂ and Ti–W nearest across (its joined cell's furthest atom, of Ti, moved 0.07 Å)"], "bonding": "shortest distance across 2.35 Å (Ti–B, the film's atom first); contacts within 1.17 times their covalent radii and 0.7 Å of both atoms' shortest: Ti–B 76.7 per nm² at 2.35–2.40 Å", "structure": {"cell_A": [[6.012, 0.0, 0.0], [-3.006, 5.206, 0.0], [0.0, 0.0, 40.96]], "symbols": "W B B W B B W B B W B B W B B W B B W B B W B B W B B W B B W B B W B B W B B W B B W B B W B B C Ti Ti Ti Ti C C C C Ti Ti Ti Ti C Ti Ti Ti Ti C C C C Ti Ti Ti Ti C Ti Ti Ti Ti C C C C Ti Ti Ti Ti", "substrate_atoms": 48, "positions_from_the_learned_potential_A": [[0.0, 1.74, 6.76], [1.5, 0.87, 8.25], [0.0, 1.74, 8.9], [1.5, 0.87, 10.49], [0.0, 0.0, 12.07], [0.0, 1.74, 12.07], [1.5, 0.87, 13.66], [-0.0, 1.73, 15.22], [1.5, 0.87, 15.88], [-0.0, 1.74, 17.44], [3.0, 5.21, 19.07], [1.5, 0.87, 19.02], [-1.5, 4.34, 6.76], [0.0, 3.47, 8.25], [-1.5, 4.34, 8.9], [0.0, 3.47, 10.49], [-1.5, 2.6, 12.07], [-1.5, 4.34, 12.07], [0.0, 3.47, 13.66], [-1.5, 4.34, 15.22], [-0.0, 3.47, 15.88], [-1.5, 4.34, 17.44], [4.51, 2.6, 19.07], [-0.0, 3.47, 19.02], [3.01, 1.74, 6.76], [4.51, 0.87, 8.25], [3.01, 1.74, 8.9], [4.51, 0.87, 10.49], [3.01, -0.0, 12.07], [3.01, 1.74, 12.07], [4.51, 0.87, 13.66], [3.0, 1.73, 15.22], [4.51, 0.87, 15.88], [3.0, 1.74, 17.44], [-0.0, 5.21, 19.07], [4.51, 0.87, 19.03], [1.5, 4.34, 6.76], [3.01, 3.47, 8.25], [1.5, 4.34, 8.9], [3.01, 3.47, 10.49], [1.5, 2.6, 12.07], [1.5, 4.34, 12.07], [3.01, 3.47, 13.66], [1.5, 4.34, 15.22], [3.0, 3.47, 15.88], [1.5, 4.34, 17.44], [1.5, 2.6, 19.07], [3.0, 3.47, 19.03], [3.01, 0.0, 34.2], [4.44, 0.83, 33.05], [1.57, 0.83, 33.05], [-0.0, 3.55, 33.05], [3.0, 3.47, 33.01], [-0.0, 1.73, 31.9], [1.51, 4.33, 31.86], [3.0, 1.74, 31.86], [-1.51, 4.33, 31.86], [-0.0, 5.2, 30.66], [1.53, 2.62, 30.67], [4.47, 2.62, 30.67], [3.0, 5.16, 30.67], [3.01, 3.47, 29.37], [-1.55, 4.32, 28.07], [1.54, 4.31, 28.07], [3.01, 1.78, 28.07], [0.0, 1.73, 28.05], [-0.0, 5.2, 26.88], [-1.5, 2.6, 26.88], [3.01, 5.2, 26.88], [1.5, 2.6, 26.88], [3.01, 3.47, 25.71], [4.55, 0.88, 25.69], [1.47, 0.89, 25.69], [-0.0, 3.43, 25.69], [-0.0, 1.73, 24.39], [1.45, 2.57, 23.08], [-1.46, 2.57, 23.08], [0.0, 0.06, 23.08], [-0.0, 5.21, 23.03], [3.0, 3.47, 21.95], [1.51, 0.86, 21.92], [-0.0, 3.48, 21.93], [4.5, 0.86, 21.92], [-0.0, 1.73, 20.65], [-1.51, 4.33, 20.67], [1.51, 4.33, 20.67], [3.01, 1.74, 20.67]], "relaxed_positions_A": [[0.0, 1.74, 6.76], [1.5, 0.87, 8.25], [0.0, 1.74, 8.9], [1.5, 0.87, 10.49], [0.0, 0.0, 12.07], [0.0, 1.74, 12.07], [1.5, 0.87, 13.66], [0.0, 1.73, 15.25], [1.51, 0.87, 15.89], [0.0, 1.73, 17.45], [3.01, 5.2, 19.1], [1.51, 0.87, 19.05], [-1.5, 4.34, 6.76], [0.0, 3.47, 8.25], [-1.5, 4.34, 8.9], [0.0, 3.47, 10.49], [-1.5, 2.6, 12.07], [-1.5, 4.34, 12.07], [0.0, 3.47, 13.66], [-1.5, 4.34, 15.25], [0.0, 3.47, 15.89], [-1.5, 4.34, 17.45], [4.51, 2.6, 19.1], [0.0, 3.47, 19.04], [3.01, 1.74, 6.76], [4.51, 0.87, 8.25], [3.01, 1.74, 8.9], [4.51, 0.87, 10.49], [3.01, 0.0, 12.07], [3.01, 1.74, 12.07], [4.51, 0.87, 13.66], [3.01, 1.73, 15.25], [4.51, 0.87, 15.89], [3.01, 1.73, 17.45], [0.0, 5.21, 19.1], [4.51, 0.87, 19.04], [1.5, 4.34, 6.76], [3.01, 3.47, 8.25], [1.5, 4.34, 8.9], [3.01, 3.47, 10.49], [1.5, 2.6, 12.07], [1.5, 4.34, 12.07], [3.01, 3.47, 13.66], [1.51, 4.34, 15.25], [3.01, 3.47, 15.89], [1.51, 4.34, 17.45], [1.5, 2.6, 19.1], [3.01, 3.47, 19.05], [3.01, 0.0, 34.23], [4.44, 0.83, 33.08], [1.57, 0.83, 33.08], [0.0, 3.55, 33.08], [3.0, 3.47, 33.04], [0.0, 1.73, 31.93], [1.51, 4.33, 31.89], [3.01, 1.74, 31.89], [-1.51, 4.33, 31.89], [-0.0, 5.2, 30.69], [1.53, 2.62, 30.7], [4.47, 2.62, 30.7], [3.01, 5.17, 30.7], [3.01, 3.47, 29.4], [-1.54, 4.32, 28.1], [1.54, 4.31, 28.1], [3.02, 1.78, 28.1], [0.0, 1.73, 28.08], [0.0, 5.2, 26.91], [-1.5, 2.6, 26.91], [3.01, 5.21, 26.91], [1.51, 2.6, 26.91], [3.01, 3.47, 25.74], [4.55, 0.88, 25.72], [1.47, 0.89, 25.72], [-0.0, 3.43, 25.72], [0.0, 1.73, 24.4], [1.46, 2.58, 23.1], [-1.46, 2.58, 23.1], [0.0, 0.05, 23.1], [0.0, 5.21, 23.05], [3.01, 3.47, 22.0], [1.51, 0.86, 21.96], [0.0, 3.48, 21.96], [4.5, 0.86, 21.96], [0.0, 1.74, 20.68], [-1.51, 4.33, 20.7], [1.51, 4.33, 20.7], [3.01, 1.74, 20.7]], "largest_force_eV_per_A": 0.019}, "run_times": ["structure search with the learned potential PET-MAD and D3 (87 atoms): 241 s on 16 vCPUs (AMD EPYC).", "r²SCAN+rVV10 relaxation of a slab in our DFT code, 7 runs (39 to 87 atoms): 47 to 280 s each on 16 vCPUs (AMD EPYC, Intel Xeon).", "r²SCAN+rVV10 single point of a slab in our DFT code, 7 runs (39 to 87 atoms): 22 to 163 s each on 16 vCPUs (AMD EPYC, Intel Xeon)."]}